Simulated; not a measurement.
{"formula": "TlAg3S2", "space_group": "Pbcn", "property": "Bader charges", "method": {"name": "r²SCAN, with Bader's analysis of the density", "program": "our DFT code", "known_error": "In our tests on over 100 crystals, our DFT code's and VASP's mean charges of an element differed by 0.01 e in the median, and by about 0.3 e at most, in perchlorates, where our DFT code's match a calculation with all the electrons."}, "notes": ["Sites are numbered by element in the order of the structure's list, and are given only where an element's atoms differ by 0.05 e or more.", "A Bader charge is not an oxidation state: in a salt it's usually smaller, and in an alloy it also counts how the atoms share the space.", "Our own script averages the atoms' charges, and gives any maximum of the density on a bond between two like atoms of a non-metal or metalloid to those atoms.", "The values leave out spin–orbit coupling.", "The remaining notes are on the crystal's structure and ground state.", "r²SCAN puts Cu's and Ag's filled d levels too high, so such a compound's gap is typically 0.6 to 1.1 eV too narrow, and can close."], "structure": {"cell": {"a": 8.414, "b": 8.865, "c": 6.978}, "sites": [["Tl", "4c", 0, 0.0834, 0.25], ["Ag", "4c", 0, 0.6704, 0.25], ["Ag", "8d", 0.1747, 0.4028, 0.1114], ["S", "8d", 0.1806, 0.3282, 0.4797]], "relaxed_in": "r²SCAN", "starting_structure": "a measured one from the Crystallography Open Database"}, "values": {"mean_charges_e": {"Tl": 0.56, "Ag": 0.35, "S": -0.8}, "charges_of_unlike_sites_e": {"Ag1": 0.31, "Ag2": 0.37}, "mean_basin_volumes_Å3": {"Tl": 27.9, "Ag": 19.2, "S": 22.3}}, "ground_state": {"method": "r²SCAN", "program": "our DFT code", "energy_above_hull_meV_per_atom": 17, "magnetic_order": "none"}, "run_times": {"this_property": ["Our DFT code, r²SCAN single point with Bader charges (24 atoms, 72 k-points): 16 s on 16 vCPUs (AMD EPYC)."]}}